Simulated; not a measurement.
{"title": "HBr breaking the last Si–Ge back bond of (*Ge)SiBr₃, on Ge(111), with one H on each top Ge atom", "sort": "cleavage of the last back bond", "process": "chemical etching, by neutral molecules or atoms in a vacuum, with no ions, light or solvent", "equation": "(*Ge)SiBr₃ + HBr(g) → *GeH + SiBr₄(g)", "notation": "A star marks an atom that is bound to the rest of the solid, a dot a dangling bond, and (g) one molecule or atom in the gas.", "surface": "Ge(111), with one H on each top Ge atom. In place of one H, a further Si atom with Br, Br and Br was bound to the surface.", "molecules": ["HBr, hydrogen bromide"], "series": [{"series": "A molecule breaks one of a surface atom's bonds (the proton's relay: none; the surface: Ge(111), with one H on each top Ge atom; the site: 1; the bond: to *Ge (a back bond); the atom's end groups: Br₃; the atom's bonds to the solid: 1; the added atom: Si)", "what_changes": "the etchant", "here": "HBr"}, {"series": "A molecule breaks one of a surface atom's bonds (the etchant: HX; the proton's relay: none; the surface: Ge(111), with one H on each top Ge atom; the site: 1; the bond: to *Ge (a back bond); the atom's end groups: X₃; the atom's bonds to the solid: 1; the added atom: Si)", "what_changes": "the halogen X", "here": "Br"}], "method": {"slab": "The slab was cut from the bulk crystal, with 3 bilayers and an H-capped back. The lowest bilayer and its H are held. For this record DFT relaxed all but the 27 held atoms of the slab's 75 (Ge₅₄SiH₁₇Br₃), in a periodic cell of 12.00 by 12.00 Å at 120° (1.25 nm²) that is 25 Å high. The cell's sides and the held atoms' places were set beforehand, with our DFT code, another plane-wave PAW code.", "dft": "Plane-wave PAW DFT in VASP 6.6.1, with a cutoff of 500 eV, a 2×2 mesh of k-points shifted from Γ by 0.5 and 0.5 of a step, Gaussian smearing of 0.01 eV and a dipole correction. Each gas is one molecule in a box, at the same cutoff. The PAW datasets are VASP's Br_GW, Ge_GW, Ge_d, H_GW and Si, whose projectors are applied in real space on slabs. Of an element's two, the one with the d shell as valence is for its atoms in the bonds that the search named, those that leave, those bound to N, O or F before the step, and a gas's. Structures were converged on r²SCAN+rVV10's own forces, to 0.03 eV/Å unless a doubt says otherwise, by our optimiser, in which a learned potential only chooses the next point. Each energy is then a single point from a fresh start, with its total moment held at a whole number. Where a closed shell on a slab had orbitals that polarise easily, or a narrow gap, a start with opposed moments was tried too, and a triplet if that won, if the gap was narrow or, in r²SCAN+rVV10, if one atom had filled and empty levels close together. A molecule with a small gap was tried at other total moments. Other methods began from r²SCAN+rVV10's moments, and on a slab kept an open shell's total. The lowest state is given, and that search can miss a lower one. The values in HSE06-D3(BJ), rev-vdW-DF2 and RPBE are such single points on r²SCAN+rVV10's structures, and not those methods' own minima or saddles. RPBE has no dispersion term, so can put a state that dispersion binds, as it does a large adsorbed molecule, far too high. Short launches in RPBE start each run, seed its spins, and print the charges of r²SCAN+rVV10's orbitals, which they then hold still. Their energies and forces, of which VASP can warn, aren't used. HSE06's exact exchange is on VASP's coarser grid (PRECFOCK = Fast), which by an estimate puts about 1% of such cases off by 0.02 to 0.05 eV, or over 10% of a small value.", "search": "Paths were searched with the potential PET-MAD (PET-MAD-S 1.6, learned from r²SCAN without spin), with D3(BJ) added. From 1 choice of reacting atoms it relaxed 240 poses with the bonds half made, tried to climb from 6 of them to saddles, and drove the bonds from 78 other starts, and found 0 paths. One of the lowest paths was then tried in DFT. A path, or another reaction altogether, may exist. Beside those counts, a second search from 24 new starts, with another learned potential, offered DFT one further path. The lowest product was also sought by a second search, from new starts.", "zero_point_terms": "They are harmonic, from the vibrations of 10 atoms at and around the reacting bonds, with all the others held. DFT's are from central differences of 0.03 Å, which soften the turning of an X–H, so that a free H₂'s or HF's reads up to about 200i cm⁻¹. "}, "known_errors": ["Where 17 saddles from the same search were set against experiments, mostly for small molecules on silicon and metals, r²SCAN+rVV10's energy from the gas was off by 0.38 eV on average (70% of their mean size), and too low in 16. Against seven measured activation energies of eliminations from silanes, halodisilanes and germanes in the gas, r²SCAN+rVV10 with zero-point terms was off by 0.18 eV on average (8%), and missed our mark on the changes between like reactions (0.28 eV off, or about 100% of their mean size). On those molecules ωB97M-V (7%) and CCSD(T) (5%) met our marks. The highest step of one atom's removal didn't predict the measured activation energies of eight whole etches of Si and SiO₂, and missed our mark. Three of those, all by halogens or their atoms, had a stage for which no path to a stable product was found, and the other five were off by 0.8 eV on average (about 80%). These checks, and any counts of repeated searches, are from calculations in our DFT code, another code. The quickest 26 of 28 steps that were searched afresh in both codes had the same sort of outcome, though in one a search found only a part of the path. Their r²SCAN+rVV10 barriers and other energies differed by a mean 0.018 eV (under 2%), and by at most 0.05 eV but for two reaction energies (0.13 and 0.28 eV), whose searches probably found different products. The other 2 weren't compared.", "In a random 44 steps with a whole barrier, a harder search from another seed moved that by a mean 0.04 eV (3%), and lowered no highest saddle by over 0.05 eV, but in two it found only a barrier 0.3 or 0.5 eV (5 or 48%) higher. Of eight with a partial or stray path, it lowered one by 1.05 eV (75% of those barriers' mean). Of 11 with no barrier, it gave a saddle in one. ", "Energies are electronic ones, extrapolated to no smearing, with no zero-point, thermal or entropy terms and no spin–orbit coupling. They hold for this slab and coverage, and the slab's size wasn't varied for this case."], "reacting_bonds": {"mechanism_searched": "The reacting Si atom gains Br, and the Ge atom from which it parts gains H.", "where_the_product's_search_began": "directly", "bonds_to_form": ["Si72–Br76", "Ge46–H77"], "bonds_to_break": ["Br76–H77", "Si72–Ge46"]}, "outcome": "No path for this step was found, so the barrier is unknown. The search ended thus: “It reacted in another way first.” The product is the lowest that a separate search with the potential found, relaxed by DFT.", "values": [{"quantity": "barrier", "definition": "No path was found.", "eV": null}, {"quantity": "adsorption energy", "definition": "The energy of the adsorbed complex less that of the reactants apart. It's negative where the gas binds, before it reacts. Only places near the reacting sites were searched.", "eV": {"r²SCAN+rVV10": -0.23, "HSE06-D3(BJ)": -0.3, "rev-vdW-DF2": -0.23, "RPBE": 0.09}, "agreement": "The slab's 3 methods with dispersion agree on the sign, and span 0.07 eV, or 30% of r²SCAN+rVV10's value. RPBE, without dispersion, has the opposite sign to r²SCAN+rVV10.", "zero_point_term_to_add_eV": {"r²SCAN+rVV10": 0.02}}, {"quantity": "reaction energy", "definition": "The energy of the products apart less that of the reactants apart. It's negative where the step releases energy.", "eV": {"r²SCAN+rVV10": -0.2, "HSE06-D3(BJ)": 0.14, "rev-vdW-DF2": -0.07, "RPBE": -0.78}, "agreement": "The slab's 3 methods with dispersion disagree on the sign, and span 0.34 eV, or 170% of r²SCAN+rVV10's value. RPBE, without dispersion, has the same sign as r²SCAN+rVV10.", "zero_point_term_to_add_eV": {"r²SCAN+rVV10": 0.05}}], "states": {"about": "All of these are r²SCAN+rVV10's, unless a key names another method. An atom's number is its place in the cell, and a bonded neighbour is any atom within about 1.3 times the sum of the covalent radii, which at a saddle can be a mere contact. Energies count from the surface before the step, with any arriving gas far away. Stiff vibrations are the harmonic ones above 1300 cm⁻¹, of the atoms around the reacting bonds alone. A slab's gap and edges are those of the whole thin slab at its k-points, surface states and underside included, so they aren't the material's own. Those points omit Γ, so they can overstate even the slab's gap, and serve only to compare states. Where a molecule has no bound empty level, its LUMO is a state of its box. The dipole is the whole cell's, and is positive where its positive end is on top. Bader's charges are left out where their basins were doubtful, and on a slab with covalent bonds between like atoms, where their signs can mislead. Hirshfeld's are on another scale, and are usually several times smaller. ", "in_order": [{"state": "the surface before the step", "is": "a minimum", "lengths_Å": {"Si72–Ge46": 2.39}, "bonded_neighbours_Å": {"Ge46": "Si72 2.39, Ge39 2.45, Ge40 2.45, Ge37 2.45", "Si72": "Br75 2.22, Br73 2.22, Br74 2.22, Ge46 2.39"}, "hirshfeld_charges_e": {"Ge46": -0.01, "Si72": 0.21}, "gap_eV": {"r²SCAN+rVV10": 1.49, "HSE06-D3(BJ)": 1.82}, "band_edges_from_the_vacuum_eV": {"r²SCAN+rVV10": {"highest_filled": -4.96, "lowest_empty": -3.47}, "HSE06-D3(BJ)": {"highest_filled": -5.17, "lowest_empty": -3.35}}, "dipole_e_Å": -0.18}, {"state": "the arriving gas", "is": "a molecule of HBr", "lengths_Å": {"Br76–H77": 1.42}, "stiff_vibrations_per_cm": [2650], "bonded_neighbours_Å": {"Br76": "H77 1.42", "H77": "Br76 1.42"}, "hirshfeld_charges_e": {"Br76": -0.09, "H77": 0.09}, "homo_lumo_gap_eV": {"r²SCAN+rVV10": 6.77, "HSE06-D3(BJ)": 7.31}}, {"state": "the adsorbed complex", "is": "a minimum off the path, the lowest that was found with the gas whole, which may lie at another site", "energy_eV": -0.23, "lengths_Å": {"Br76–H77": 1.43, "H77–Br75": 2.65, "Br76–H65": 3.2}, "stiff_vibrations_per_cm": [2529], "bonded_neighbours_Å": {"H65": "Ge48 1.54", "Br75": "Si72 2.24", "Br76": "H77 1.43", "H77": "Br76 1.43"}, "hirshfeld_charges_e": {"H65": -0.07, "Br75": -0.03, "Br76": -0.06, "H77": 0.05}, "gap_eV": {"r²SCAN+rVV10": 1.49, "HSE06-D3(BJ)": 1.82}, "dipole_e_Å": -0.23}, {"state": "the surface after the step", "is": "a minimum", "lengths_Å": {"Ge46–H77": 1.54}, "stiff_vibrations_per_cm": [2040], "bonded_neighbours_Å": {"Ge46": "H77 1.54, Ge39 2.44, Ge40 2.44, Ge37 2.44", "H77": "Ge46 1.54"}, "hirshfeld_charges_e": {"Ge46": 0.05, "H77": -0.06}, "gap_eV": {"r²SCAN+rVV10": 1.49, "HSE06-D3(BJ)": 1.82}, "band_edges_from_the_vacuum_eV": {"r²SCAN+rVV10": {"highest_filled": -4.69, "lowest_empty": -3.2}, "HSE06-D3(BJ)": {"highest_filled": -4.87, "lowest_empty": -3.06}}, "dipole_e_Å": 0.0}, {"state": "the leaving gas", "is": "a molecule of SiBr₄", "lengths_Å": {"Si72–Br76": 2.19}, "bonded_neighbours_Å": {"Si72": "Br73 2.19, Br76 2.19, Br74 2.19, Br75 2.19", "Br76": "Si72 2.19"}, "hirshfeld_charges_e": {"Si72": 0.27, "Br76": -0.07}, "homo_lumo_gap_eV": {"r²SCAN+rVV10": 5.37, "HSE06-D3(BJ)": 6.1}}]}, "structures": {"about": "Positions in Å of the reacting groups and the atoms that hold them, with the vacuum along +z. The minima and saddles are r²SCAN+rVV10's. The slab is periodic in its plane, so two bonded atoms may be printed a cell apart.", "the surface before the step": "Ge37 1.99 8.09 14.09; Ge39 4.00 4.60 14.10; Ge40 6.02 8.09 14.09; Ge46 4.01 6.93 14.87; Si72 4.01 6.93 17.26; Br73 5.80 5.90 18.08; Br74 4.01 8.99 18.09; Br75 2.23 5.89 18.09", "the surface after the step": "Ge37 2.01 8.08 14.06; Ge39 4.00 4.62 14.06; Ge40 6.00 8.08 14.06; Ge46 4.01 6.93 14.84; H77 4.01 6.93 16.39"}, "run_times": ["relaxations with the learned potential PET-MAD and D3(BJ) (75 atoms): 55 s on 8 vCPUs (AMD EPYC).", "r²SCAN+rVV10 relaxation in VASP, with the learned potential PET-MAD choosing the steps, 13 runs (72 to 77 atoms): 291 to 3,105 s each on 32 vCPUs (AMD EPYC, Intel Xeon).", "r²SCAN+rVV10 single point in VASP, after a rough start in RPBE, 11 runs (72 to 77 atoms): 253 to 553 s each on 32 vCPUs (AMD EPYC, Intel Xeon).", "search for the step's paths with the learned potential PET-MAD and D3(BJ), 2 runs (77 atoms): 2,439 to 2,944 s each on 16 vCPUs (AMD EPYC).", "starts for a second search with the learned potential PET-MAD and D3(BJ), 2 runs (77 atoms): 181 to 190 s each on 8 vCPUs (AMD EPYC).", "searches for saddles and their ends with a learned potential, and not DFT, 2 runs (77 atoms): 10 to 50 s each on one shared H100.", "single points on a second search's paths with the learned potential PET-MAD and D3(BJ), 2 runs (77 atoms): 35 to 53 s each on 4 vCPUs (AMD EPYC, Intel Xeon).", "r²SCAN+rVV10 relaxation of a molecule in VASP, with the learned potential PET-MAD choosing the steps, 3 runs (2 to 5 atoms): 61 to 296 s each on 8 vCPUs (AMD EPYC, Intel Xeon).", "r²SCAN+rVV10 single point of a molecule in VASP, after a rough start in RPBE, 3 runs (2 to 5 atoms): 95 to 232 s each on 8 vCPUs (AMD EPYC).", "r²SCAN+rVV10 search for saddles and their ends in VASP, with the learned potential PET-MAD choosing the steps, 2 runs (77 atoms): 14,947 to 23,332 s each on 32 vCPUs (AMD EPYC, Intel Xeon).", "search for the lowest product with the learned potential PET-MAD and D3(BJ) (77 atoms): 87 s on 16 vCPUs (Intel Xeon).", "first guesses at the step's saddles with the learned potential PET-MAD and D3(BJ) (77 atoms): 256 s on 16 vCPUs (AMD EPYC).", "relaxations with a learned potential, and not DFT (72 atoms): 12 s on one shared H100.", "checks of the proposed structures with the learned potential PET-MAD and D3(BJ) (77 atoms): 32 s on 8 vCPUs (AMD EPYC).", "rev-vdW-DF2 single point of a molecule in VASP, after a rough start in RPBE, 2 runs (2 to 5 atoms): 32 to 33 s each on 8 vCPUs (AMD EPYC).", "RPBE single point of a molecule in VASP, after a rough start in RPBE, 2 runs (2 to 5 atoms): 15 to 24 s each on 8 vCPUs (AMD EPYC).", "HSE06-D3(BJ) single point of a molecule in VASP, after a rough start in RPBE, 2 runs (2 to 5 atoms): 23 to 38 s each on 8 vCPUs (AMD EPYC).", "rev-vdW-DF2 single point in VASP, after a rough start in RPBE, 4 runs (72 to 77 atoms): 219 to 470 s each on 16 vCPUs (AMD EPYC, Intel Xeon).", "RPBE single point in VASP, after a rough start in RPBE, 4 runs (72 to 77 atoms): 170 to 221 s each on 16 vCPUs (AMD EPYC, Intel Xeon).", "HSE06-D3(BJ) single point in VASP, after a rough start in RPBE, 4 runs (72 to 77 atoms): 575 to 1,128 s each on 32 vCPUs (AMD EPYC, Intel Xeon).", "r²SCAN+rVV10 force constants by finite differences in VASP, 4 runs (72 to 77 atoms): 2,411 to 6,595 s each on 32 vCPUs (AMD EPYC, Intel Xeon).", "r²SCAN+rVV10 force constants by finite differences in VASP, 2 runs (2 to 5 atoms): 238 to 731 s each on 8 vCPUs (AMD EPYC)."]}